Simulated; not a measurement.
{"formula": "BaOs2F12", "space_group": "P-1", "property": "orbital make-up of the electronic states", "method": {"name": "r²SCAN+rVV10, with Löwdin's projections of the states", "program": "our DFT code", "known_error": "In our tests on 61 crystals, our DFT code and VASP agreed within 0.05 eV on a centre and 1 point on a share nine times in ten, but another choice of orbitals often changes a share by 10 to 60% of itself, and typically moves a centre by 0.1 eV, or by 0.3 for an early metal's d and 0.7 for a metal's p."}, "notes": ["Our DFT code projects the states on free atoms' orbitals, made orthogonal by Löwdin's method, and our own script averages over energy, so counts and shares are approximate.", "A shell's centre is the mean energy of the middle 80% of its filled states, over all its element's atoms, and its marks are the means around their 10% and 90% points. Its count includes its share of the bonds, so a formally empty shell has one too.", "What a shell has below the lowest energy that is counted, as in the 2s bands of N, O and F, is left out, so its count can be short.", "Energies are from the valence-band top, and states are counted down to −12 eV, or −17 for Ba 5p. A shell may have gaps between its marks, so its centre is a mean and needn't be a level. Weight in a distant band can pull a mark far out, and the centre too.", "The shares of the highest filled and the lowest empty state are means over any states that are degenerate with them. Those within 0.3 eV can differ, since a flatter band nearby can outweigh that state.", "The rest of the states lies in shells that aren't named, such as most elements' outer s, or in no orbital, as between the atoms. Most metals' empty p shells aren't projected on, so their neighbours' counts and shares take in part of that weight.", "The empty d shell of Ba is projected on for the shares, and not for the counts.", "The d shell of Ba is wide enough to take in part of the neighbours' states, so its weight in the filled states can be too high.", "These states are calculated without spin–orbit coupling, which would split Ba 5p and Os 5d.", "The remaining notes are on the crystal's structure and ground state.", "Without a U, the gap in r²SCAN+rVV10 of a compound with moments on an open d shell can be several times too narrow.", "With spin–orbit coupling a gap in r²SCAN+rVV10 is usually too narrow, so it needn't be nearer the real one than the gap without.", "The magnetic orders were compared without spin–orbit coupling, which is strong on Os, and can change which is lowest.", "r²SCAN+rVV10 can choose the wrong magnetic order, or give one to a crystal that really has none."], "structure": {"cell": {"a": 4.885, "b": 4.893, "c": 8.871, "alpha": 101.99, "beta": 92.09, "gamma": 97.3}, "sites": [["Ba", "1a", 0, 0, 0], ["Os", "2i", 0.3971, 0.3132, 0.7238], ["F", "2i", 0.1118, 0.4643, 0.8498], ["F", "2i", 0.1689, 0.9633, 0.6983], ["F", "2i", 0.2419, 0.3976, 0.55], ["F", "2i", 0.3204, 0.8436, 0.3801], ["F", "2i", 0.38, 0.3298, 0.2227], ["F", "2i", 0.4617, 0.7792, 0.0878]], "relaxed_in": "r²SCAN+rVV10", "starting_structure": "a calculated one from the Open Quantum Materials Database"}, "values": {"filled_shells": {"Ba 5p": {"electrons_per_atom": 6.0, "centre_eV": -10.76, "lower_mark_eV": -10.9, "upper_mark_eV": -9.4}, "Os 5d": {"electrons_per_atom": 5.0, "centre_eV": -4.33, "lower_mark_eV": -6.9, "upper_mark_eV": -0.1}, "F 2p": {"electrons_per_atom": 5.5, "centre_eV": -4.05, "lower_mark_eV": -6.5, "upper_mark_eV": -2.4}}, "shares_within_0.3_eV_of_the_valence_band_top_percent": {"Os 5d": 53, "F 2p": 45, "the rest": 2}, "shares_within_0.3_eV_of_the_conduction_band_bottom_percent": {"Os 5d": 70, "F 2p": 28, "the rest": 1}, "shares_of_the_highest_filled_state_percent": {"Os 5d": 53, "F 2p": 46, "the rest": 1}, "shares_of_the_lowest_empty_state_percent": {"Os 5d": 70, "F 2p": 28, "Ba 5d": 1, "the rest": 2}}, "ground_state": {"method": "r²SCAN+rVV10", "program": "our DFT code", "energy_above_hull_meV_per_atom": 0, "magnetic_order": "antiferromagnetic"}, "notes_on_the_results": {"notes": ["The highest energy at which Ba 5p holds most of the states is −10.66 eV, and the next band begins 3.55 eV above that.", "The remaining notes are on the crystal's structure and ground state.", "The crystal's relaxation began in space group P1 with 15 atoms in the primitive cell, and ended within 0.03 Å of the higher symmetry of space group P-1."]}, "run_times": {"this_property": ["Our DFT code, r²SCAN+rVV10 single point with density of states, 2 runs (30 atoms, 48 k-points, 504-point k-mesh for the density of states, spin-polarised): 3.3 min each on 16 vCPUs (Intel Xeon).", "Of these, the runs added for the analysis of the shells (methods run: r²SCAN+rVV10) used 53 vCPU-minutes.", "Of these, the runs added for the analysis of the band edges (methods run: r²SCAN+rVV10) used 53 vCPU-minutes.", "A calculation may also rest on runs that weren't added for it."]}}